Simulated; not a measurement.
{"formula": "BaSr2CaPt", "space_group": "P4/mmm", "property": "electric field gradients and quadrupole couplings", "method": {"name": "r²SCAN", "program": "dft", "known_error": "These runs use's own PAW data, which differ from the ground state's."}, "notes": ["The gradients are for atoms at rest. Vzz is the tensor's principal value of largest size. A coupling is the size of eQVzz/h, for the isotope's tabulated quadrupole moment Q (Stone, IAEA, INDC(NDS)-0833, 2021).", "Spin–orbit coupling is left out, which can move the gradients at and beside Pt. In our tests it moved some heavy elements' by next to nothing, and Bi's in Bi₂Se₃ by over half.", "We haven't compared a gradient at Pt with measurement, so the known error doesn't cover it."], "caution": "Some of these results are doubtful; see the notes after them.", "structure": {"cell": {"a": 6.045, "c": 6.191}, "sites": [["Ba", "1a", 0, 0, 0], ["Sr", "2e", 0, 0.5, 0.5], ["Ca", "1c", 0.5, 0.5, 0], ["Pt", "1b", 0, 0, 0.5]], "relaxed_in": "r²SCAN", "starting_structure": "a calculated one from the Alexandria database"}, "values": {"sites": {"Ba": {"Vzz_1e21_V_per_m2": -7.49, "asymmetry": 0.0, "isotope": "137Ba", "quadrupole_coupling_size_MHz": 42.8, "highest_NQR_line_MHz": 21.4}, "Sr": {"Vzz_1e21_V_per_m2": -7.52, "asymmetry": 0.04, "isotope": "87Sr", "quadrupole_coupling_size_MHz": 55.5, "highest_NQR_line_MHz": 9.25}, "Ca": {"Vzz_1e21_V_per_m2": -0.05, "asymmetry": 0.0, "isotope": "43Ca", "quadrupole_coupling_size_MHz": 0.053, "highest_NQR_line_MHz": 0.011}, "Pt": {"Vzz_1e21_V_per_m2": 6.08, "asymmetry": 0.0, "Vzz_axis": "along c (towards a neighbouring Ba)"}}}, "ground_state": {"method": "r²SCAN", "program": "dft", "energy_above_hull_meV_per_atom": 67, "magnetic_order": null}, "notes_on_the_results": {"notes": ["By Löwdin's projections in the DFT code, Pt's d orbitals hold 9.21 electrons, and dxy + dx²−y² − (dxz + dyz)/2 − dz² is +0.02, with z along the axis of Vzz. These counts move charge from anions to cations, so they compare only between sites with like neighbours, and to about 0.03 electron. A positive imbalance makes Vzz more positive, but uneven p orbitals, which aren't counted, often outweigh it.", "The gradient at Pt is what is left of large parts that cancel.", "At Ba, Sr and Ca, a coarser mesh of k-points may change the gradient by up to a quarter, or by 0.04 × 10²¹ V/m² where it is small."]}, "run_times": {"this_property": ["r²SCAN single point with electric field gradients (5 atoms, 1,764 k-points): 60 s on 4 vCPUs (Intel Xeon).", "r²SCAN single point with electric field gradients on a coarser k-mesh as a check (5 atoms, 864 k-points): 40 s on 4 vCPUs (Intel Xeon).", "r²SCAN single point (5 atoms, 392 k-points): 20 s on 4 vCPUs (Intel Xeon).", "Together these used 8.0 vCPU-minutes."]}}